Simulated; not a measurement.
{"formula": "Mn6O11F", "space_group": "Amm2", "property": "band gap", "method": {"name": "HSE06, without phonons or spin–orbit coupling", "program": "dft", "known_error": "In our tests HSE06 and r²SCAN disagreed on which magnets are half-metals, as on Co₂MnSi and Co₂FeSi, and we have no test of one spin's gap against measurement."}, "notes": ["HSE06 exaggerates a metal's splitting of the spins, and can make a half-metal of one that really has no such gap, or no moments.", "The calculation keeps the crystal's symmetry, so it could miss a gap that needs orbitals or charges to order, or atoms to pair.", "The remaining notes are on the crystal's structure and ground state.", "r²SCAN+U can choose the wrong magnetic order, or give one to a crystal that really has none."], "caution": "The crystal's structure or ground state is in some doubt; see the notes after the results.", "values": {"band_gap_eV": 0.0, "gap_of_one_spin_eV": 1.95, "sizes_of_the_largest_moments_within_atomic_spheres_μB": {"Mn": 3.11}}, "structure": {"cell": {"a": 2.917, "b": 6.209, "c": 18.946}, "sites": [["Mn", "2a", 0, 0, 0], ["Mn", "2a", 0, 0, 0.3268], ["Mn", "2a", 0, 0, 0.6567], ["Mn", "2b", 0.5, 0, 0.1621], ["Mn", "2b", 0.5, 0, 0.4927], ["Mn", "2b", 0.5, 0, 0.8185], ["O", "2a", 0, 0, 0.0971], ["O", "2a", 0, 0, 0.2259], ["O", "2a", 0, 0, 0.4287], ["O", "2a", 0, 0, 0.5561], ["O", "2a", 0, 0, 0.7578], ["O", "4e", 0.5, 0.1934, 0.9941], ["O", "4e", 0.5, 0.1946, 0.6584], ["O", "4e", 0.5, 0.1965, 0.3277], ["F", "2a", 0, 0, 0.8941]], "relaxed_in": "r²SCAN+U (U = 1.7 eV on Mn)", "starting_structure": "a calculated one from the Materials Project"}, "ground_state": {"method": "r²SCAN+U", "program": "dft", "energy_above_hull_meV_per_atom": 26, "band_gap_eV": 0.0, "magnetic_order": "ferrimagnetic", "kind_of_order_is_decided_in_this_method": false}, "notes_on_the_results": {"notes": ["It is a half-metal in HSE06: the minority spin has a gap of 1.95 eV, with the Fermi level about 1.6 eV above the gap's lower edge.", "In r²SCAN+U it is a half-metal too.", "The remaining notes are on the crystal's structure and ground state.", "The magnetic order is undecided, since the lowest states are too close to rank with confidence.", "The crystal comes out as a metal with its U, which suits insulators: a U favours moments, and an order of charges or orbitals that would open a gap can be missed."]}, "run_times": {"this_property": ["HSE06 single point with band energies, 2 runs (18 atoms, 84 k-points, bands at 7 k-points, spin-polarised): 1.9 to 2.4 min each on 16 vCPUs (AMD EPYC).", "PBEsol+U single point, 6 runs (18 atoms, 18 k-points, spin-polarised): 10 to 15 s each on 4 vCPUs (AMD EPYC), summing to 79 s.", "PBEsol+U search for the lowest filling of the orbitals (18 atoms, 18 k-points, spin-polarised, light settings): 18 s on 4 vCPUs (AMD EPYC).", "Together these used 76 vCPU-minutes."]}}